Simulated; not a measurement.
{"formula": "MnPS3", "space_group": "P2_1/c", "property": "altermagnetism and spin splitting", "method": {"name": "r²SCAN", "program": "dft", "known_error": "Its classing of a given order agreed with a second analysis for all 137 antiferromagnets in our tests, so it is as sure as the calculated order and structure."}, "notes": ["The remaining notes are on the crystal's structure and ground state.", "r²SCAN can choose the wrong magnetic order, or give one to a crystal that really has none."], "caution": "The crystal's structure or ground state is in some doubt; see the notes after the results.", "structure": {"cell": {"a": 6.437, "b": 5.841, "c": 12.31, "beta": 115.16}, "sites": [["Mn", "4e", 0.1909, 0.0148, 0.1664], ["P", "4e", 0.3465, 0.5668, 0.4213], ["S", "4e", 0.1509, 0.2032, 0.8301], ["S", "4e", 0.1625, 0.746, 0.4912], ["S", "4e", 0.4891, 0.7374, 0.8342]], "relaxed_in": "r²SCAN", "starting_structure": "a calculated one from the Open Quantum Materials Database"}, "values": {"is_altermagnet": false, "largest_spin_moment_within_a_sphere_μB": 4.31, "best_other_order_less_best_altermagnet_meV_per_magnetic_atom": -9.5}, "measured": ["Measured on Mn2P2S6 (monoclinic layered, antiferromagnetic, C2/m): ordered moment 4.43 μB (for Mn, neutron powder diffraction).", "Measured on MnPS3 (C2/m): ordered moment 4.43 μB (for Mn, by neutron diffraction)."], "ground_state": {"method": "r²SCAN", "program": "dft", "energy_above_hull_meV_per_atom": 40, "magnetic_order": "antiferromagnetic"}, "notes_on_the_results": {"notes": ["In the calculated order, spins are opposed in all of the Mn–Mn pairs at 3.78 Å and in all at 4.65 Å. The real crystal's pattern can be another.", "It isn't an altermagnet, since an inversion takes one spin's atoms to the other's, which makes the two spins' bands the same at every k-point. Of the orders that were searched, the best altermagnet lies 9.5 meV per Mn higher. That compares the best order of each sort on the structure and k-points of the search's rougher runs, and so leaves out what each gains by relaxing.", "The remaining notes are on the crystal's structure and ground state.", "The crystal lies 40 meV per atom above another structure of this formula, one from the Materials Project in space group C2/m.", "Without a U, the gap in r²SCAN of a compound with moments on an open d shell can be several times too narrow."]}}